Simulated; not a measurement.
{"title": "Ligand's removal by a hydrogen atom, on α-cristobalite SiO₂(101) with 4.9 single silanols per nm²: first Hf(OMe)₄ monomer binds at O–H and loses OMe as MeOH; and in this step an H atom takes the grafted group's OMe, as MeOH", "sort": "ligand's removal by a hydrogen atom", "process": "Steps of this sort occur in a plasma's half-cycle of atomic layer deposition. These molecules and this surface are one of many combinations that were calculated for comparison, and need not be a working process.", "equation": "O–Hf(OMe)₃* + H → O–Hf(OMe)₂* + MeOH", "notation": "A star marks what is bound to the surface. The atoms before a grafted atom count the surface's hydrogens that its ligands have taken, and it may be bonded to more. OMe is methoxo.", "surface": "α-cristobalite SiO₂(101) with 4.9 single silanols per nm², carrying the product of O–H* + Hf(OMe)₄ → O–Hf(OMe)₃* + MeOH. Its Hf atom is bonded to one O and one OH of the face's own", "molecules": ["Hf(OMe)₄, tetramethoxohafnium", "H, hydrogen atom", "MeOH, methanol"], "series": [{"series": "on α-cristobalite SiO₂(101) with 4.9 single silanols per nm²: first M(OMe)₄ binds at O–H and loses OMe as MeOH; and in this step an H atom takes the grafted group's OMe, as MeOH", "what_changes": "the central atom M", "here": "Hf"}, {"series": "on α-cristobalite SiO₂(101) with 4.9 single silanols per nm²: first HfL₄ binds at O–H and loses L as HL; and in this step an H atom takes the grafted group's L, as HL", "what_changes": "the ligand L", "here": "OMe"}], "method": {"slab": "The slab was cut from the bulk crystal, with two sheets of tetrahedra. Its lowest layers are held at the bulk's places, and their cut bonds are capped with H. Its top was annealed with the learned potential PET-MAD-S 1.6, and r²SCAN+rVV10 then chose among several forms. The cell has r²SCAN+rVV10's own lattice constants. For this record DFT relaxed all but the 40 held atoms of the slab's 127 (HfSi₃₂C₃H₂₄O₆₇), in a periodic cell of 12.86 by 12.86 Å at 99° (1.63 nm²) that is 25 Å high.", "dft": "Plane-wave PAW DFT in our DFT code, with a cutoff of 540 eV (around which the plane waves fade out), the Γ point alone, Gaussian smearing of 0.01 eV and a dipole correction. Each gas is one molecule in a box, at the same cutoff. Structures were converged on r²SCAN+rVV10's own forces, to 0.03 eV/Å unless a doubt says otherwise, by our optimiser, in which a learned potential only chooses the next point. Each energy is then a single point with a search for lower electronic states, magnetic ones included. The values in HSE06-D3(BJ), rev-vdW-DF2, RPBE and ωB97M-V are such single points on r²SCAN+rVV10's structures, and not those methods' own minima or saddles. RPBE has no dispersion term, so can put a state that dispersion binds, as it does a large adsorbed molecule, far too high.", "search": "Paths were searched with the potential PET-MAD (PET-MAD-S 1.6, learned from r²SCAN without spin), with D3(BJ) added. From 3 choices of reacting atoms it relaxed 224 poses with the bonds half made, tried to climb from 33 of them to saddles, and drove the bonds from 52 other starts, and found 2 paths, repeats included. One of the lowest paths was then tried in DFT. Each saddle has a negative curvature in DFT, and was followed down on both sides. A lower path, or another reaction altogether, may exist. Any barrier between the gas and the path's start wasn't searched for in DFT.", "zero_point_terms": "They are harmonic, from the vibrations of 12 atoms at and around the reacting bonds, with all the others held. Each is for r²SCAN+rVV10's own states, and needn't suit a method whose value is between others.", "warnings": "The optimiser's points go through the program's interface for dynamics, which can warn of a trajectory's energy whenever the search jumps to an unrelated structure. A real change of electronic state at a given structure shows against its single point, and is then listed as a doubt."}, "known_errors": ["This sort of step hasn't been checked against measurements. Where 17 of our saddles' energies from the gas were set against experiments, mostly for small molecules on silicon and metals, r²SCAN+rVV10 was off by 0.38 eV on average (70% of their mean size), and too low in 16. On the same structures the error was 0.30 eV (55%) in rev-vdW-DF2, 0.28 eV (51%) in RPBE.", "In 97 random steps of this kind, searched with one potential, a second search with twice the tries found a path more than 0.1 eV lower, or one with no barrier, in 16, where barriers averaged 0.9 eV. Three slower ones hadn't ended, and neither search can find a mechanism that wasn't among its routes.", "On our structures, mostly of non-metals, VASP's single points repeated 133 of r²SCAN+rVV10's barriers to 0.008 eV on average (1% of their mean size), and 159 reaction energies to 0.012 eV (1%). A finer k-mesh moved such values by under 0.01 eV on average (under 1%), and by 0.17 eV at most.", "Energies are electronic ones, extrapolated to no smearing, with no zero-point, thermal or entropy terms and no spin–orbit coupling. They hold for this slab and coverage, and the slab's size wasn't varied for this case."], "reacting_bonds": {"site_and_mechanism": "at the ligand's O", "bonds_to_form": ["H128–O119"], "bonds_free_to_break_or_stay": ["Hf112–O119"]}, "outcome": "One saddle was found on the path. The path's largest rise is from the path's start to the products apart.", "values": [{"quantity": "barrier", "definition": "The energy of the saddle less that of the path's start. That minimum lies above the reactants apart in ωB97M-V, so there the rise from the gas is larger.", "eV": {"r²SCAN+rVV10": 0.44, "HSE06-D3(BJ)": 0.38, "rev-vdW-DF2": 0.39, "RPBE": 0.44, "ωB97M-V": 0.42}, "agreement": "The slab's 4 methods with dispersion span 0.06 eV, or 14% of r²SCAN+rVV10's value.", "zero_point_term_to_add_eV": {"r²SCAN+rVV10": 0.02}}, {"quantity": "saddle's energy from the gas", "definition": "The energy of the saddle less that of the reactants apart. It's negative where the saddle lies below the gas's level.", "eV": {"r²SCAN+rVV10": 0.28, "HSE06-D3(BJ)": 0.41, "rev-vdW-DF2": 0.17, "RPBE": 0.44, "ωB97M-V": 0.5}, "agreement": "The slab's 4 methods with dispersion agree on the sign, and span 0.33 eV, or 118% of r²SCAN+rVV10's value. RPBE, without dispersion, has the same sign as r²SCAN+rVV10.", "zero_point_term_to_add_eV": {"r²SCAN+rVV10": 0.1}}, {"quantity": "reverse barrier", "definition": "The energy of the saddle less that of the path's end.", "eV": {"r²SCAN+rVV10": 0.26, "HSE06-D3(BJ)": 0.35, "rev-vdW-DF2": 0.26, "RPBE": 0.15, "ωB97M-V": 0.43}, "agreement": "The slab's 4 methods with dispersion span 0.17 eV, or 65% of r²SCAN+rVV10's value.", "zero_point_term_to_add_eV": {"r²SCAN+rVV10": -0.19}}, {"quantity": "largest rise", "definition": "Each method's own largest rise from one state to a later one, between the reactants and the products, among the states that it calculated. In r²SCAN+rVV10 it's from the path's start to the products apart.", "eV": {"r²SCAN+rVV10": 0.96, "HSE06-D3(BJ)": 0.74, "rev-vdW-DF2": 0.82, "RPBE": 0.44, "ωB97M-V": 0.79}, "agreement": "The slab's 4 methods with dispersion span 0.22 eV, or 23% of r²SCAN+rVV10's value.", "zero_point_term_to_add_eV": {"r²SCAN+rVV10": 0.16}}, {"quantity": "adsorption energy", "definition": "The energy of the path's start less that of the reactants apart. It's negative where the gas binds, before it reacts. Only places near the reacting sites were searched.", "eV": {"r²SCAN+rVV10": -0.16, "HSE06-D3(BJ)": 0.02, "rev-vdW-DF2": -0.22, "RPBE": 0.0, "ωB97M-V": 0.08}, "agreement": "The slab's 4 methods with dispersion disagree on the sign, and span 0.30 eV, or 188% of r²SCAN+rVV10's value.", "zero_point_term_to_add_eV": {"r²SCAN+rVV10": 0.08}}, {"quantity": "reaction energy", "definition": "The energy of the products apart less that of the reactants apart. It's negative where the step releases energy. The surface after was relaxed from this path's end, and may not be in its lowest form.", "eV": {"r²SCAN+rVV10": 0.8, "HSE06-D3(BJ)": 0.74, "rev-vdW-DF2": 0.6, "RPBE": 0.44, "ωB97M-V": 0.79}, "agreement": "The slab's 4 methods with dispersion agree on the sign, and span 0.20 eV, or 25% of r²SCAN+rVV10's value. RPBE, without dispersion, has the same sign as r²SCAN+rVV10.", "zero_point_term_to_add_eV": {"r²SCAN+rVV10": 0.24}}, {"quantity": "reaction energy before anything leaves", "definition": "The energy of the path's end less that of the reactants apart.", "eV": {"r²SCAN+rVV10": 0.02, "HSE06-D3(BJ)": 0.06, "rev-vdW-DF2": -0.09, "RPBE": 0.29, "ωB97M-V": 0.07}, "agreement": "The slab's 4 methods with dispersion disagree on the sign, and span 0.16 eV.", "zero_point_term_to_add_eV": {"r²SCAN+rVV10": 0.3}}, {"quantity": "desorption energy of what leaves", "definition": "The energy of the products apart less that of the path's end. It includes the surface's relaxation afterwards, and no barrier to it was searched for.", "eV": {"r²SCAN+rVV10": 0.78, "HSE06-D3(BJ)": 0.67, "rev-vdW-DF2": 0.69, "RPBE": 0.15, "ωB97M-V": 0.72}, "agreement": "The slab's 4 methods with dispersion agree on the sign, and span 0.11 eV, or 14% of r²SCAN+rVV10's value. RPBE, without dispersion, has the same sign as r²SCAN+rVV10.", "zero_point_term_to_add_eV": {"r²SCAN+rVV10": -0.05}}], "rate_constants": {"about": "log₁₀ of rates in s⁻¹ over one saddle at one site, by harmonic transition-state theory. Each takes its method's energies, and r²SCAN+rVV10's quantum vibrations of the atoms that the zero-point terms cover, with those under 50 cm⁻¹ raised to that. The spread is that of the methods with dispersion. It isn't the whole error, since tunnelling, other paths, anharmonic motion and the other atoms' entropy are left out. None is given where a barrier is too low for the theory, or from a molecule that the method binds by under 3kT. They haven't been checked against measurements, and aren't rates of growth or etching.", "tables": [{"of": "From the gas over the saddle. It's for a free site and an ideal gas at 1 Torr, and holds while adsorbed molecules mostly desorb again. None is given where they would mostly fill the site. The products lie above this saddle, so the whole step can be far slower.", "rates": [{"celsius": 100, "log10_per_second": {"r²SCAN+rVV10": 0.0, "HSE06-D3(BJ)": -1.7, "rev-vdW-DF2": 1.6, "RPBE": -2.1, "ωB97M-V": -2.8}, "spread_in_decades": 4.4}, {"celsius": 200, "log10_per_second": {"r²SCAN+rVV10": 1.0, "HSE06-D3(BJ)": -0.3, "rev-vdW-DF2": 2.3, "RPBE": -0.6, "ωB97M-V": -1.2}, "spread_in_decades": 3.5}, {"celsius": 300, "log10_per_second": {"r²SCAN+rVV10": 1.7, "HSE06-D3(BJ)": 0.6, "rev-vdW-DF2": 2.7, "RPBE": 0.3, "ωB97M-V": -0.2}, "spread_in_decades": 2.9}, {"celsius": 400, "log10_per_second": {"r²SCAN+rVV10": 2.1, "HSE06-D3(BJ)": 1.2, "rev-vdW-DF2": 3.0, "RPBE": 0.9, "ωB97M-V": 0.5}, "spread_in_decades": 2.5}]}, {"of": "From the path's start over the saddle. The molecule can desorb instead, so this doesn't rank gases by how readily they react. The products lie above this saddle, so the whole step can be far slower.", "rates": [{"celsius": 100, "log10_per_second": {"r²SCAN+rVV10": null, "HSE06-D3(BJ)": null, "rev-vdW-DF2": 6.8, "RPBE": null, "ωB97M-V": null}}, {"celsius": 200, "log10_per_second": {"r²SCAN+rVV10": null, "HSE06-D3(BJ)": null, "rev-vdW-DF2": 8.0, "RPBE": null, "ωB97M-V": null}}]}, {"of": "Backwards from the path's end over the saddle. The molecule can desorb instead, so this doesn't rank gases by how readily they react.", "rates": [{"celsius": 100, "log10_per_second": {"r²SCAN+rVV10": 11.8, "HSE06-D3(BJ)": 10.7, "rev-vdW-DF2": 11.9, "RPBE": null, "ωB97M-V": 9.6}, "spread_in_decades": 2.3}, {"celsius": 200, "log10_per_second": {"r²SCAN+rVV10": 12.1, "HSE06-D3(BJ)": 11.2, "rev-vdW-DF2": null, "RPBE": null, "ωB97M-V": 10.3}}, {"celsius": 300, "log10_per_second": {"r²SCAN+rVV10": null, "HSE06-D3(BJ)": 11.5, "rev-vdW-DF2": null, "RPBE": null, "ωB97M-V": 10.8}}, {"celsius": 400, "log10_per_second": {"r²SCAN+rVV10": null, "HSE06-D3(BJ)": 11.8, "rev-vdW-DF2": null, "RPBE": null, "ωB97M-V": 11.2}}]}]}, "notes": ["A separate search over sites and conformers found no product of this equation alone that lies more than 0.05 eV below this path's."], "states": {"about": "All of these are r²SCAN+rVV10's, unless a key names another method. An atom's number is its place in the cell, and a bonded neighbour is any atom within about 1.3 times the sum of the covalent radii, which at a saddle can be a mere contact. Energies count from the surface before the step, with any arriving gas far away. An imaginary wavenumber is from DFT's curvature along a direction that the optimiser's model gave, so its size is a lower limit. Stiff vibrations are the harmonic ones above 1300 cm⁻¹, of the atoms around the reacting bonds alone. Atoms' moments are Hirshfeld's. A slab's gap and edges are those of the whole thin slab at its k-points, surface states and underside included, so they aren't the material's own. Where a molecule has no bound empty level, its LUMO is a state of its box. The dipole is the whole cell's, and is positive where its positive end is on top.", "in_order": [{"state": "the surface before the step", "is": "a minimum", "lengths_Å": {"Hf112–O119": 1.9}, "stiff_vibrations_per_cm": [1482, 1494, 1496, 2988, 3052, 3065, 3721], "bonded_neighbours_Å": {"Hf112": "O119 1.90, O98 1.95, O114 1.98, O124 2.02, O105 2.35", "O119": "C118 1.40, Hf112 1.90"}, "bader_charges_e": {"Hf112": 2.68, "O119": -1.24}, "gap_eV": {"r²SCAN+rVV10": 5.55, "HSE06-D3(BJ)": 6.51}, "band_edges_from_the_vacuum_eV": {"r²SCAN+rVV10": {"highest_filled": -6.65, "lowest_empty": -1.1}, "HSE06-D3(BJ)": {"highest_filled": -7.47, "lowest_empty": -0.96}}, "dipole_e_Å": 0.39}, {"state": "the arriving gas", "is": "an atom of H", "bonded_neighbours_Å": {"H128": "none"}, "bader_charges_e": {"H128": 0.0}, "moments_muB": {"molecule": 1.0, "H128": 1.0}}, {"state": "the path's start", "is": "a minimum", "energy_eV": -0.16, "lengths_Å": {"H128–O119": 2.91, "Hf112–O119": 1.9}, "stiff_vibrations_per_cm": [1480, 1493, 1493, 2990, 3053, 3056, 3681], "bonded_neighbours_Å": {"Hf112": "O119 1.90, O98 1.98, O114 1.98, O124 2.00, O105 2.41, H128 2.23", "O119": "C118 1.39, Hf112 1.90", "H128": "Hf112 2.23"}, "bader_charges_e": {"Hf112": 2.66, "O119": -1.24, "H128": -0.1}, "moments_muB": {"cell": 1.0, "H128": 0.59, "O124": 0.22}, "gap_eV": {"r²SCAN+rVV10": 2.77, "HSE06-D3(BJ)": 3.71}, "dipole_e_Å": 0.27, "other_bonds_since_the_reactants": "Hf112–H128 formed"}, {"state": "the saddle", "is": "a saddle", "energy_eV": 0.28, "lengths_Å": {"H128–O119": 1.24, "Hf112–O119": 2.12}, "angles_deg": {"Hf112–O119–H128": 71}, "imaginary_wavenumber_per_cm": 918, "stiff_vibrations_per_cm": [1448, 1485, 1493, 3005, 3078, 3106, 3695], "bonded_neighbours_Å": {"Hf112": "O124 1.92, O114 1.97, O98 1.99, O119 2.12, O105 2.40, H128 2.08", "O119": "H128 1.24, C118 1.43, Hf112 2.12", "H128": "O119 1.24, Hf112 2.08"}, "bader_charges_e": {"Hf112": 2.55, "O119": -1.11, "H128": 0.03}, "moments_muB": {"cell": 1.0, "Hf112": 0.33, "H128": 0.29, "O119": 0.24}, "gap_eV": {"r²SCAN+rVV10": 1.86, "HSE06-D3(BJ)": 2.44}, "dipole_e_Å": 0.03}, {"state": "the path's end", "is": "a minimum", "energy_eV": 0.02, "lengths_Å": {"H128–O119": 0.97, "Hf112–O119": 2.24}, "stiff_vibrations_per_cm": [1438, 1490, 1498, 3050, 3128, 3186, 3563, 3703], "bonded_neighbours_Å": {"Hf112": "O124 1.96, O114 1.98, O98 2.01, O119 2.24, O105 2.38", "O119": "H128 0.97, C118 1.45, Hf112 2.24", "H128": "O119 0.97"}, "bader_charges_e": {"Hf112": 2.19, "O119": -1.22, "H128": 0.58}, "moments_muB": {"cell": 1.0, "Hf112": 0.67}, "gap_eV": {"r²SCAN+rVV10": 1.39, "HSE06-D3(BJ)": 1.74}, "dipole_e_Å": 0.21}, {"state": "the surface after the step", "is": "a minimum", "stiff_vibrations_per_cm": [3710], "bonded_neighbours_Å": {"Hf112": "O124 1.91, O98 1.96, O114 1.98, O105 2.42"}, "bader_charges_e": {"Hf112": 2.1}, "moments_muB": {"cell": 1.0, "Hf112": 0.81}, "gap_eV": {"r²SCAN+rVV10": 1.78, "HSE06-D3(BJ)": 2.2}, "band_edges_from_the_vacuum_eV": {"r²SCAN+rVV10": {"highest_filled": -3.54, "lowest_empty": -1.76}, "HSE06-D3(BJ)": {"highest_filled": -3.78, "lowest_empty": -1.58}}, "dipole_e_Å": 0.01}, {"state": "the leaving gas", "is": "a molecule of CH₄O", "lengths_Å": {"H128–O119": 0.96}, "stiff_vibrations_per_cm": [1375, 1474, 1494, 1508, 2992, 3036, 3114, 3830], "bonded_neighbours_Å": {"O119": "H128 0.96, C118 1.42", "H128": "O119 0.96"}, "bader_charges_e": {"O119": -1.11, "H128": 0.56}, "homo_lumo_gap_eV": {"r²SCAN+rVV10": 6.43, "HSE06-D3(BJ)": 7.07}}]}, "structures": {"about": "Positions in Å of the reacting groups and the atoms that hold them, with the vacuum along +z. The slab is periodic in its plane, so two bonded atoms may be printed a cell apart. The minima and saddles are r²SCAN+rVV10's.", "the path's start": "O98 1.53 11.24 13.85; O105 4.63 11.66 14.18; Hf112 2.60 11.65 15.46; O114 2.94 13.60 15.41; C118 0.22 11.69 17.72; O119 1.26 11.53 16.80; H120 0.42 11.10 18.62; H121 -0.72 11.36 17.29; H122 0.13 12.74 18.01; O124 3.71 10.06 15.95; H128 4.15 11.65 17.07", "the saddle": "O98 1.49 11.27 13.84; O105 4.64 11.61 14.17; Hf112 2.61 11.60 15.45; O114 2.97 13.54 15.35; C118 -0.40 12.16 16.25; O119 0.78 11.38 16.48; H120 -1.21 11.77 16.87; H121 -0.67 12.08 15.19; H122 -0.22 13.21 16.49; O124 3.60 10.07 16.06; H128 1.61 11.88 17.25", "the path's end": "O98 1.34 11.18 13.90; O105 4.71 11.71 14.23; Hf112 2.62 11.67 15.38; O114 3.00 13.62 15.42; C118 -0.74 12.24 15.84; O119 0.61 11.95 16.30; H120 -1.44 11.52 16.26; H121 -0.71 12.15 14.76; H122 -1.01 13.26 16.13; O124 3.65 10.06 15.79; H128 0.71 12.09 17.25"}, "run_times": ["search for the lowest product with the learned potential PET-MAD and D3(BJ), 2 runs (128 to 133 atoms): 691 to 799 s each on 16 vCPUs (AMD EPYC).", "first guesses at the step's saddles with the learned potential PET-MAD and D3(BJ) (133 atoms): 317 s on 16 vCPUs (Intel Xeon).", "relaxations with a learned potential, and not DFT (127 atoms): 53 s on one shared H100.", "checks of the proposed structures with the learned potential PET-MAD and D3(BJ) (133 atoms): 43 s on 8 vCPUs (AMD EPYC).", "r²SCAN+rVV10 relaxation in our DFT code, with the learned potential PET-MAD choosing the steps, 13 runs (112 to 128 atoms): 32 to 1,099 s each on 16 vCPUs (AMD EPYC, AMD EPYC 9755, Intel Xeon).", "r²SCAN+rVV10 single point in our DFT code, with a search for lower electronic states, 16 runs (112 to 128 atoms): 43 to 202 s each on 16 vCPUs (AMD EPYC, AMD EPYC 9755, Intel Xeon).", "r²SCAN+rVV10 relaxation of a molecule in our DFT code, with the learned potential PET-MAD choosing the steps (21 atoms): 103 s on 16 vCPUs (AMD EPYC).", "r²SCAN+rVV10 single point of a molecule in our DFT code, with a search for lower electronic states (21 atoms): 54 s on 16 vCPUs (AMD EPYC).", "search for the step's paths with the learned potential PET-MAD and D3(BJ) (128 atoms): 6,149 s on 16 vCPUs (Intel Xeon).", "r²SCAN+rVV10 relaxation of a molecule in our DFT code, with the learned potential PET-MAD choosing the steps, 3 runs (1 to 6 atoms): 25 to 32 s each on 8 vCPUs (AMD EPYC, AMD EPYC 9755).", "r²SCAN+rVV10 single point of a molecule in our DFT code, with a search for lower electronic states, 3 runs (1 to 6 atoms): 27 to 33 s each on 8 vCPUs (AMD EPYC, AMD EPYC 9755).", "r²SCAN+rVV10 search for saddles and their ends in our DFT code, with the learned potential PET-MAD choosing the steps (128 atoms): 7,296 s on 16 vCPUs (Intel Xeon).", "rev-vdW-DF2 single point of a molecule in our DFT code, with a search for lower electronic states, 2 runs (1 to 6 atoms): 17 to 27 s each on 8 vCPUs (AMD EPYC).", "RPBE single point of a molecule in our DFT code, with a search for lower electronic states, 2 runs (1 to 6 atoms): 10 s each on 8 vCPUs (AMD EPYC).", "HSE06-D3(BJ) single point of a molecule in our DFT code, with a search for lower electronic states, 2 runs (1 to 6 atoms): 9 to 15 s each on 8 vCPUs (AMD EPYC).", "ωB97M-V single point of a molecule in our DFT code, with a search for lower electronic states, 2 runs (1 to 6 atoms): 31 to 39 s each on 8 vCPUs (AMD EPYC).", "rev-vdW-DF2 single point in our DFT code, with a search for lower electronic states (127 atoms): 81 s on 16 vCPUs (Intel Xeon).", "RPBE single point in our DFT code, with a search for lower electronic states (127 atoms): 50 s on 16 vCPUs (AMD EPYC).", "HSE06-D3(BJ) single point in our DFT code, with a search for lower electronic states (127 atoms): 12 s on one H200.", "ωB97M-V single point in our DFT code, with a search for lower electronic states (127 atoms): 28 s on one H200.", "rev-vdW-DF2 single points on 4 structures in our DFT code, with a search for lower electronic states (128 atoms): 300 s on 16 vCPUs (AMD EPYC).", "RPBE single points on 4 structures in our DFT code, with a search for lower electronic states (128 atoms): 219 s on 16 vCPUs (AMD EPYC).", "HSE06-D3(BJ) single points on 4 structures in our DFT code, with a search for lower electronic states (128 atoms): 1,089 s on 16 vCPUs (AMD EPYC).", "ωB97M-V single points on 4 structures in our DFT code, with a search for lower electronic states (128 atoms): 5,243 s on 16 vCPUs (Intel Xeon).", "r²SCAN+rVV10 force constants by finite differences in our DFT code, 5 runs (122 to 128 atoms): 610 to 3,270 s each on 16 vCPUs (AMD EPYC, Intel Xeon).", "r²SCAN+rVV10 force constants by finite differences in our DFT code, 2 runs (1 to 6 atoms): 34 to 156 s each on 8 vCPUs (AMD EPYC, AMD EPYC 9755)."]}